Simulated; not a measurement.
{"material": "amorphous SiO₂/largely crystalline HfO₂ with an oxide layer of 75% P and 25% Zr", "family": "dipole layers between amorphous silica and largely crystalline hafnia", "design": {"dopant": "Zr", "codopant": "P", "share": 75}, "added_cations_1e14_per_cm2": {"P": 5.44, "Zr": 1.81}, "method": "Learned potentials made this structure. NEP89 quenched the two films, and PET-MAD relaxed them, and then, with every mass set to 25 u, melted the middle of the stack at 5000 K, held it at 3200 K for 4.5 ps, cooled it to 1400 K in 9 ps and then to 100 K, and relaxed it. r²SCAN at 500 eV (PAW, Γ point, dipole correction) then relaxed it for up to 12 steps, towards 0.12 eV/Å. Atoms tagged 0 stayed where the potentials put them, and those tagged 2 moved as one body. The undoped stacks' and crystalline oxides' values were calculated beforehand in the DFT code, with the same PAW files. A threshold shift is the vacuum step of a blank, which is the same stack with a layer of HfO₂, less this stack's. In trials with P alone, no chain of bonds joined the silica to the hafnia in 3 of 16 cells. The shift of such a cell is that of two separate faces with the oxide between them, and not of a bonded gate stack.", "check_against_measurements": "This method missed its check: for six elements, differences between mean shifts were 0.32 V off, where 0.25 was allowed and predicting no change gives 0.44. That supports a large change's direction, and not its size. The other quantities are unchecked. No measured shift was compared for P. No measured shift was compared for Zr.", "limits": "There is no silicon channel, gate metal or fixed charge, and the layer was put at the interface by hand. The potentials have no explicit long-range electrostatics. PET-MAD's energies favour large dipoles more than r²SCAN's do, so it probably exaggerates differences between layers. The slab's free faces can set its gap. The melt's height is fixed by an assumed volume for each oxide, which the added thickness mostly repeats.", "note": "This is one small glass. Its step scatters from glass to glass by 0.6 to 1.2 V, depending on the layer, so only the mean of many is a prediction. A state's shares are as the DFT code divides it among the atoms, and another division would give other shares.", "zero_of_the_shifts": "The blank only adds HfO₂ to HfO₂, which should shift nothing, yet its vacuum step lies 0.26 ± 0.05 V from that of the stack with no layer, for an unknown cause. So the zero of these shifts is unsure by about that much, and those from the blank were mostly more negative than the measured ones.", "threshold_shift_of_all_cells_V": {"mean": -0.471, "standard_error": 0.108, "cells": 128, "mean_from_the_stack_with_no_layer": -0.206}, "r2SCAN": {"vacuum_step_hafnia_less_silica_eV": -0.465, "slab_gap_eV": 4.447, "highest_filled_state_shares": {"O": 0.95, "Si": 0.0, "Hf": 0.05, "P": 0.0, "Zr": 0.0}, "lowest_empty_state_shares": {"O": 0.39, "Si": 0.0, "Hf": 0.56, "P": 0.0, "Zr": 0.05}, "threshold_shift_V": -0.451, "largest_force_left_eV_per_angstrom": 0.036, "dopants": {"P": {"effective_coordination_number": 3.92, "oxygen_bond_angstrom": 1.533, "share_of_its_oxygens_on_Si": 0.18, "share_of_its_oxygens_on_Hf": 0.59}, "Zr": {"effective_coordination_number": 4.84, "oxygen_bond_angstrom": 2.04, "share_of_its_oxygens_on_Si": 0.27, "share_of_its_oxygens_on_Hf": 0.55}}, "Si_O_Si_bridges": 44, "oxygens_on_one_Si": 8, "O_O_bonds": 0}, "structure_from_the_learned_potentials": {"cell_angstrom": [10.5, 10.5, 31.0], "elements": "O O O O O O O O O O Si O O Si O Si O Si Si Si O O Si O Si Si O O O O O O O O O Si Si Si Si O O O O Si Si Si Si O O O O O O Si O Si Si Si O Si Si O O O Si O O O O O O O O O Hf O O Hf O O O O Hf Hf O Hf Hf O O O O O O O Hf Hf Hf O O O Hf O O O O Hf O O O O O Hf Hf O O O O Hf O O O Hf Hf O O Hf Hf O O O Hf O Hf O O Hf Hf O Hf O Hf O O O P P O O Zr O O O O O O O O O O O P O O P O P Zr O O P O", "tags": "111111010110011001101100110001111110100000001100101011010100010101000000212212122222111121121111122112211112221212222211212122112222211111212211111111111111111111111111111", "positions_angstrom": [[1.355, 4.508, 13.758], [5.441, 7.435, 15.492], [9.324, 10.22, 11.167], [1.366, 0.43, 10.37], [10.22, 4.876, 11.432], [9.504, 3.464, 13.542], [4.453, 9.65, 7.225], [9.54, 0.767, 13.561], [8.537, 1.467, 6.776], [8.606, 6.857, 11.384], [4.309, 5.801, 12.044], [7.376, 3.233, 5.463], [0.946, 4.693, 7.465], [4.12, 2.79, 12.593], [5.643, 10.448, 10.938], [6.876, 3.673, 9.387], [5.668, 2.308, 6.988], [5.656, 0.097, 12.558], [1.651, 2.01, 10.711], [7.638, 4.477, 6.504], [7.665, 4.593, 10.46], [6.944, 2.119, 9.92], [7.037, 1.801, 6.248], [3.736, 7.984, 9.284], [10.354, 2.099, 13.323], [10.399, 10.295, 9.972], [4.227, 7.091, 6.877], [0.634, 2.072, 7.057], [2.06, 8.692, 7.358], [9.328, 8.692, 13.194], [4.756, 4.26, 12.352], [3.518, 5.739, 10.58], [7.221, 10.33, 12.941], [0.532, 2.279, 11.87], [9.795, 6.155, 13.655], [10.15, 5.696, 7.489], [8.752, 7.209, 12.976], [1.544, 3.213, 7.794], [5.978, 0.838, 9.636], [6.539, 0.26, 5.872], [0.088, 8.867, 9.191], [5.784, 6.479, 8.854], [7.687, 3.846, 8.002], [4.573, 2.698, 8.114], [7.02, 7.113, 15.388], [4.625, 6.803, 9.944], [0.469, 8.68, 7.609], [9.09, 5.178, 6.364], [5.421, 6.863, 11.392], [5.279, 3.87, 9.029], [4.216, 9.595, 17.079], [10.352, 9.984, 6.833], [5.245, 1.67, 12.842], [8.799, 10.121, 12.692], [9.738, 0.863, 8.963], [10.339, 4.778, 13.061], [5.798, 6.813, 7.246], [9.01, 5.532, 10.513], [4.536, 1.378, 9.07], [9.944, 0.983, 7.363], [3.575, 8.362, 7.695], [7.372, 7.144, 13.797], [6.461, 5.6, 6.418], [3.076, 2.32, 11.442], [6.073, 9.755, 7.088], [4.665, 9.612, 13.37], [9.519, 5.755, 8.982], [6.605, 8.215, 6.936], [3.15, 3.108, 7.454], [6.627, 10.364, 8.504], [1.504, 2.949, 9.382], [10.481, 7.232, 7.092], [4.583, 1.354, 23.719], [1.021, 7.356, 20.067], [1.081, 8.075, 25.109], [1.078, 9.329, 23.526], [9.737, 2.768, 21.642], [6.329, 5.491, 24.008], [4.94, 0.035, 19.416], [1.083, 6.604, 23.721], [6.329, 4.116, 25.479], [8.077, 9.331, 23.526], [9.83, 5.492, 24.009], [4.582, 2.824, 25.11], [7.854, 8.119, 16.315], [1.451, 3.652, 21.378], [8.007, 9.487, 17.864], [9.727, 5.321, 21.822], [8.08, 6.607, 23.719], [6.352, 4.987, 22.017], [4.008, 2.464, 18.318], [1.084, 4.078, 23.529], [8.3, 8.012, 19.469], [6.291, 10.474, 21.927], [2.86, 6.483, 19.963], [1.194, 8.972, 21.465], [2.095, 2.921, 18.184], [2.832, 1.676, 25.536], [2.83, 4.117, 25.487], [6.924, 0.59, 17.584], [8.071, 4.035, 21.372], [9.826, 1.677, 25.536], [2.832, 6.928, 25.537], [4.752, 5.671, 20.058], [1.068, 2.283, 19.858], [6.37, 6.825, 19.656], [8.675, 2.993, 19.266], [6.33, 9.368, 25.484], [8.081, 1.359, 23.71], [4.58, 6.606, 23.717], [2.778, 10.396, 21.85], [9.828, 0.241, 24.01], [4.615, 4.057, 21.387], [6.329, 6.925, 25.536], [9.83, 6.927, 25.535], [4.586, 9.33, 23.524], [4.578, 4.079, 23.528], [2.83, 0.242, 24.009], [2.971, 7.92, 21.551], [3.122, 2.731, 21.624], [1.079, 1.354, 23.726], [4.51, 9.421, 21.416], [4.582, 8.075, 25.108], [8.248, 0.07, 19.813], [2.831, 9.368, 25.478], [8.08, 2.825, 25.105], [5.851, 1.945, 18.644], [6.357, 5.851, 17.846], [8.08, 4.083, 23.523], [6.335, 1.674, 25.533], [8.079, 8.076, 25.11], [9.829, 4.119, 25.48], [6.333, 0.239, 24.008], [6.153, 2.93, 20.419], [6.409, 3.421, 17.177], [9.654, 6.656, 20.264], [7.97, 9.29, 21.38], [7.854, 5.554, 20.054], [1.08, 2.827, 25.113], [6.144, 8.569, 18.374], [2.831, 5.489, 24.013], [9.825, 9.368, 25.481], [6.248, 8.063, 21.236], [2.625, 6.659, 17.874], [4.76, 9.316, 18.416], [1.64, 7.458, 17.014], [2.265, 4.472, 19.549], [0.003, 3.108, 17.508], [3.952, 8.095, 14.529], [0.243, 7.01, 16.954], [9.708, 8.101, 21.68], [4.043, 8.343, 19.429], [0.769, 10.126, 19.678], [1.037, 2.133, 14.478], [10.236, 4.976, 19.128], [8.562, 4.658, 17.34], [9.966, 10.139, 17.575], [7.104, 5.422, 15.609], [1.661, 0.899, 17.675], [2.777, 5.284, 21.834], [9.534, 3.904, 18.328], [2.311, 7.772, 15.639], [3.318, 2.97, 14.027], [0.898, 10.178, 18.112], [1.702, 8.933, 17.716], [7.018, 4.786, 17.02], [9.843, 1.297, 20.322], [2.195, 3.686, 16.106], [3.652, 6.551, 13.301], [1.975, 3.367, 14.669], [9.879, 0.057, 21.894]]}, "structure_after_r2SCAN": {"cell_angstrom": [10.5, 10.5, 31.0], "elements": "O O O O O O O O O O Si O O Si O Si O Si Si Si O O Si O Si Si O O O O O O O O O Si Si Si Si O O O O Si Si Si Si O O O O O O Si O Si Si Si O Si Si O O O Si O O O O O O O O O Hf O O Hf O O O O Hf Hf O Hf Hf O O O O O O O Hf Hf Hf O O O Hf O O O O Hf O O O O O Hf Hf O O O O Hf O O O Hf Hf O O Hf Hf O O O Hf O Hf O O Hf Hf O Hf O Hf O O O P P O O Zr O O O O O O O O O O O P O O P O P Zr O O P O", "tags": "111111010110011001101100110001111110100000001100101011010100010101000000212212122222111121121111122112211112221212222211212122112222211111212211111111111111111111111111111", "positions_angstrom": [[1.329, 4.495, 13.604], [5.266, 7.17, 15.202], [9.298, 10.191, 11.162], [1.356, 0.41, 10.367], [10.182, 4.851, 11.388], [9.465, 3.466, 13.518], [4.453, 9.65, 7.225], [9.482, 0.765, 13.535], [8.537, 1.467, 6.776], [8.663, 6.918, 11.269], [4.228, 5.801, 12.001], [7.376, 3.233, 5.463], [0.946, 4.693, 7.465], [4.098, 2.795, 12.559], [5.626, 10.431, 10.916], [6.876, 3.673, 9.387], [5.668, 2.308, 6.988], [5.598, 0.075, 12.538], [1.604, 1.998, 10.7], [7.638, 4.477, 6.504], [7.642, 4.612, 10.454], [6.948, 2.118, 9.916], [7.037, 1.801, 6.248], [3.736, 7.984, 9.284], [10.285, 2.094, 13.253], [10.382, 10.286, 9.976], [4.227, 7.091, 6.877], [0.634, 2.072, 7.057], [2.06, 8.692, 7.358], [9.235, 8.683, 13.21], [4.717, 4.264, 12.3], [3.49, 5.71, 10.506], [7.164, 10.326, 12.925], [0.409, 2.261, 11.775], [9.734, 6.156, 13.585], [10.15, 5.696, 7.489], [8.71, 7.204, 12.873], [1.544, 3.213, 7.794], [5.978, 0.838, 9.636], [6.539, 0.26, 5.872], [0.088, 8.867, 9.191], [5.784, 6.479, 8.854], [7.687, 3.846, 8.002], [4.573, 2.698, 8.114], [6.831, 6.867, 15.042], [4.607, 6.785, 9.926], [0.469, 8.68, 7.609], [9.09, 5.178, 6.364], [5.366, 6.848, 11.376], [5.279, 3.87, 9.029], [3.929, 9.209, 16.522], [10.352, 9.984, 6.833], [5.199, 1.656, 12.797], [8.737, 10.112, 12.68], [9.738, 0.863, 8.963], [10.283, 4.778, 13.008], [5.798, 6.813, 7.246], [8.995, 5.536, 10.486], [4.536, 1.378, 9.07], [9.944, 0.983, 7.363], [3.575, 8.362, 7.695], [7.243, 7.022, 13.486], [6.461, 5.6, 6.418], [3.002, 2.317, 11.462], [6.073, 9.755, 7.088], [4.591, 9.589, 13.323], [9.519, 5.755, 8.982], [6.605, 8.215, 6.936], [3.15, 3.108, 7.454], [6.627, 10.364, 8.504], [1.504, 2.949, 9.382], [10.481, 7.232, 7.092], [4.249, 1.131, 23.22], [0.725, 7.11, 19.605], [0.747, 7.852, 24.61], [0.744, 9.106, 23.027], [9.386, 2.531, 21.168], [5.996, 5.268, 23.51], [4.624, -0.206, 18.818], [0.749, 6.38, 23.222], [5.995, 3.893, 24.98], [7.743, 9.108, 23.027], [9.496, 5.269, 23.51], [4.249, 2.6, 24.612], [7.694, 7.831, 15.978], [1.104, 3.44, 20.913], [7.739, 9.262, 17.425], [9.404, 5.095, 21.351], [7.746, 6.383, 23.22], [6.021, 4.778, 21.502], [3.798, 2.218, 17.843], [0.75, 3.855, 23.03], [7.994, 7.797, 19.023], [5.96, 10.25, 21.41], [2.563, 6.24, 19.49], [0.895, 8.72, 20.992], [1.871, 2.653, 17.801], [2.498, 1.453, 25.038], [2.496, 3.894, 24.988], [6.622, 0.309, 17.037], [7.741, 3.804, 20.899], [9.492, 1.454, 25.037], [2.499, 6.704, 25.038], [4.445, 5.44, 19.571], [0.766, 2.029, 19.431], [6.072, 6.557, 19.189], [8.374, 2.69, 18.743], [5.996, 9.144, 24.985], [7.747, 1.136, 23.211], [4.247, 6.383, 23.218], [2.455, 10.159, 21.334], [9.494, 0.018, 23.511], [4.287, 3.805, 20.887], [5.995, 6.702, 25.037], [9.497, 6.704, 25.036], [4.253, 9.107, 23.025], [4.244, 3.856, 23.029], [2.496, 0.018, 23.51], [2.68, 7.686, 21.067], [2.776, 2.516, 21.177], [0.746, 1.131, 23.227], [4.194, 9.192, 20.92], [4.248, 7.852, 24.61], [7.9, -0.137, 19.329], [2.497, 9.145, 24.979], [7.747, 2.602, 24.606], [5.638, 1.697, 18.143], [6.086, 5.548, 17.387], [7.747, 3.86, 23.024], [6.001, 1.451, 25.034], [7.746, 7.853, 24.611], [9.495, 3.896, 24.981], [5.999, 0.016, 23.509], [5.864, 2.697, 19.937], [6.251, 3.138, 16.675], [9.36, 6.424, 19.788], [7.653, 9.056, 20.892], [7.573, 5.317, 19.561], [0.747, 2.604, 24.614], [5.851, 8.3, 17.872], [2.498, 5.266, 23.514], [9.492, 9.145, 24.982], [5.92, 7.834, 20.734], [2.319, 6.41, 17.417], [4.476, 9.029, 17.904], [1.304, 7.207, 16.595], [2.044, 4.205, 19.095], [-0.227, 2.867, 17.052], [3.774, 8.104, 14.492], [-0.092, 6.747, 16.624], [9.396, 7.852, 21.201], [3.723, 8.11, 18.918], [0.444, 9.89, 19.227], [1.046, 2.109, 14.321], [9.989, 4.619, 18.812], [8.355, 4.465, 16.955], [9.689, 9.949, 17.112], [6.941, 5.172, 15.169], [1.428, 0.635, 17.243], [2.444, 5.065, 21.344], [9.299, 3.626, 17.899], [1.932, 7.554, 15.224], [3.318, 3.003, 14.0], [0.612, 9.945, 17.67], [1.392, 8.681, 17.309], [6.82, 4.525, 16.57], [9.521, 1.067, 19.853], [2.044, 3.733, 15.964], [3.488, 6.574, 13.18], [1.93, 3.375, 14.529], [9.521, -0.183, 21.405]]}, "run_times": ["melt and quench of 2 cells with the learned potential PET-MAD, 64 runs (171 atoms): 2,041 to 5,690 s each on 4 vCPUs (AMD EPYC, Intel Xeon).", "r²SCAN relaxation, 128 runs (171 atoms): 149 to 889 s each on 16 vCPUs (AMD EPYC, Intel Xeon).", "HSE06 single point, 4 runs (171 atoms): 454 to 640 s each on 16 vCPUs (AMD EPYC, Intel Xeon)."]}